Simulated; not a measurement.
{"formula": "Rb2CdP2O7", "space_group": "P2_1/c", "property": "Bader charges", "method": {"name": "r²SCAN, with Bader's analysis of the density", "program": "our DFT code", "known_error": "In our tests on over 100 crystals, our DFT code's and VASP's mean charges of an element differed by 0.01 e in the median, and by about 0.3 e at most, in perchlorates, where our DFT code's match a calculation with all the electrons."}, "notes": ["Sites are numbered by element in the order of the structure's list, and are given only where an element's atoms differ by 0.05 e or more.", "A Bader charge is not an oxidation state: in a salt it's usually smaller, and in an alloy it also counts how the atoms share the space.", "Our own script averages the atoms' charges, and gives any maximum of the density on a bond between two like atoms of a non-metal or metalloid to those atoms.", "The remaining notes are on the crystal's structure and ground state.", "The gap in r²SCAN is typically 20 to 30% too narrow, by our tests."], "values": {"mean_charges_e": {"Rb": 0.9, "Cd": 1.41, "P": 3.85, "O": -1.56}, "charges_of_unlike_sites_e": {"O1": -1.54, "O2": -1.55, "O3": -1.58, "O4": -1.62, "O5": -1.53, "O6": -1.54, "O7": -1.54}, "mean_basin_volumes_Å3": {"Rb": 27.1, "Cd": 16.5, "P": 2.9, "O": 17.6}}, "structure": {"cell": {"a": 5.391, "b": 9.946, "c": 15.614, "beta": 92.59}, "sites": [["Rb", "4e", 0.2152, 0.1553, 0.0749], ["Rb", "4e", 0.2373, 0.0204, 0.389], ["Cd", "4e", 0.2397, 0.1142, 0.8126], ["P", "4e", 0.2607, 0.7249, 0.2733], ["P", "4e", 0.2549, 0.7451, 0.5873], ["O", "4e", 0.016, 0.7037, 0.7876], ["O", "4e", 0.0893, 0.6232, 0.6001], ["O", "4e", 0.162, 0.659, 0.0189], ["O", "4e", 0.2439, 0.6646, 0.1764], ["O", "4e", 0.294, 0.6017, 0.3303], ["O", "4e", 0.4798, 0.6795, 0.782], ["O", "4e", 0.4712, 0.2082, 0.9188]], "relaxed_in": "r²SCAN", "starting_structure": "a calculated one from the Materials Project"}, "ground_state": {"method": "r²SCAN", "program": "our DFT code", "energy_above_hull_meV_per_atom": 0, "magnetic_order": "none"}, "notes_on_the_results": {"notes": ["The basins leave out 4% of the cell, where the density is under 0.001 electrons per bohr³."]}, "run_times": {"this_property": ["Our DFT code, r²SCAN single point with Bader charges (48 atoms, 48 k-points): 50 s on 16 vCPUs (Intel Xeon)."]}}